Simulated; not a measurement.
{"formula": "SrCaF5", "space_group": "P4/mmm", "property": "magnetic ground state among collinear orders", "method": {"name": "r²SCAN", "program": "dft", "known_error": "On oxides and halides that come out as metals without a U in our tests, it told rightly whether a magnet has a net moment or is an antiferromagnet in 25 of 44, and gave moments to 32 of 38 that have no magnetic order. Its competing phases and elements may have used any of our builds. Put on one zero, their energies agreed within 0.13 meV per atom in nine of ten, but about one magnetic run in fifty ended in another state."}, "notes": ["The moments are spins alone, and a site's is that within a sphere whose radius is about 0.4 of its atom's shortest bond.", "A label such as F1 counts that element's sites, in the structure's order.", "r²SCAN can give a metal moments that are too large, or that the real one lacks, and can choose the wrong order."], "caution": "Some of these results are doubtful; see the notes after them.", "structure": {"cell": {"a": 3.925, "c": 5.961}, "sites": [["Sr", "1a", 0, 0, 0], ["Ca", "1d", 0.5, 0.5, 0.5], ["F", "1c", 0.5, 0.5, 0], ["F", "4i", 0, 0.5, 0.2773]], "relaxed_in": "r²SCAN", "starting_structure": "a calculated one from the Alexandria database"}, "values": {"magnetic_order": "ferromagnetic", "kind_of_order_is_decided_in_this_method": false, "net_moment_μB_per_formula_unit": 1.0, "magnetisation_T": 0.13, "site_moments_μB": {"F1": 0.58, "F2": 0.11}, "spin_polarisation_at_fermi_level_percent": -100, "whole_band_gap_of_the_insulating_spin_eV": 8.7, "list_of_orders": [{"order": "parallel spins", "energy_meV_per_magnetic_atom": 0}, {"order": "spins opposed in none of the F1–F1 pairs at 3.92 Å, none at 5.55 Å and all at 5.96 Å", "energy_meV_per_magnetic_atom": 2.3}, {"order": "spins opposed in half of the F1–F1 pairs at 3.92 Å, half at 5.55 Å and all at 5.96 Å", "energy_meV_per_magnetic_atom": 9.1}, {"order": "spins opposed in half of the F1–F1 pairs at 3.92 Å, all at 5.55 Å and all at 5.96 Å", "energy_meV_per_magnetic_atom": 10.5}, {"order": "spins opposed in all of the F1–F1 pairs at 3.92 Å, none at 5.55 Å and all at 5.96 Å", "energy_meV_per_magnetic_atom": 17.1}]}, "ground_state": {"method": "r²SCAN", "program": "dft", "energy_above_hull_meV_per_atom": 88}, "notes_on_the_results": {"notes": ["By their coarse meshes of k-points, the list's energies can be several meV off.", "The polarisation is averaged over about 0.1 eV, and is negative since it favours the minority spin.", "The magnetic order is undecided, since the lowest states are too close to rank with confidence. One of them has opposed spins and no net moment, and the values are for another.", "This is the lowest state found from eight collinear starts. The list's distances and energies, per magnetic atom, are from rougher runs with fewer k-points, on the structure relaxed from parallel spins. With the full k-points, and relaxed only where that promised a gain, the best other state lies 2.6 meV per magnetic atom higher. The list leaves out further states, from +11.9 up. The atoms that count as magnetic here are 1/5 of the F.", "It is a half-metal, with its gap in the majority spin. The crystal's carriers and moments are those of holes in its anions' p bands. A functional without exact exchange spreads such holes too far, and so can a hybrid on the same symmetric structure. A real crystal would probably trap them, on single anions or in bonds between two, and not be a magnetic metal."]}}